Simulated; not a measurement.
{"formula": "MnCrS4", "space_group": "C2/m", "property": "Bader charges", "method": {"name": "r²SCAN+rVV10, with Bader's analysis of the density", "program": "our DFT code", "known_error": "In our tests on over 100 crystals, our DFT code's and VASP's mean charges of an element differed by 0.01 e in the median, and by about 0.3 e at most, in perchlorates, where our DFT code's match a calculation with all the electrons."}, "notes": ["A Bader charge is not an oxidation state: in a salt it's usually smaller, and in an alloy it also counts how the atoms share the space.", "Our own script averages the atoms' charges, and gives any maximum of the density on a bond between two like atoms of a non-metal or metalloid to those atoms.", "Electrons between the atoms, as in an electride, count as an atom's unless the density has a maximum there.", "The remaining notes are on the crystal's structure and ground state.", "Without a U, r²SCAN+rVV10 can turn an insulating sulfide or selenide with moments into a metal, as r²SCAN did GaV₄S₈ in our tests, though most such metals had no gap in HSE06 either.", "r²SCAN+rVV10 can give a metal moments that are too large, or that the real one lacks, and can choose the wrong order."], "structure": {"cell": {"a": 12.137, "b": 3.373, "c": 5.846, "beta": 118.65}, "sites": [["Mn", "2a", 0, 0, 0], ["Cr", "2d", 0, 0.5, 0.5], ["S", "4i", 0.1234, 0, 0.4532], ["S", "4i", 0.3772, 0, 0.0409]], "relaxed_in": "r²SCAN+rVV10", "starting_structure": "a calculated one from the Alexandria database"}, "values": {"mean_charges_e": {"Mn": 1.32, "Cr": 1.38, "S": -0.67}, "mean_basin_volumes_Å3": {"Mn": 8.9, "Cr": 9.1, "S": 21.7}}, "ground_state": {"method": "r²SCAN+rVV10", "program": "our DFT code", "energy_above_hull_meV_per_atom": 58, "magnetic_order": "ferromagnetic"}, "run_times": {"this_property": ["Our DFT code, r²SCAN+rVV10 single point with Bader charges (6 atoms, 960 k-points, spin-polarised): 32 s on 16 vCPUs (AMD EPYC)."]}}